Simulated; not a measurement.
{"material": "amorphous Hf₆₀Y₄₀ oxide", "nominal_atomic_percent": {"Hf": 21.43, "O": 64.29, "Y": 14.29}, "how_its_cells_were_made": "The learned potential PET-MAD-S 1.6 cooled 6 melts of about 98 atoms (starting temperature 4200 to 4500 K) at 93 to 890 K/ps, with its pressure corrected to DFT's, to 45% of their starting temperature, and then to 300 K in a few ps. VASP, in r²SCAN+rVV10 without spin, then relaxed each glass's atoms and volume at 0 K. Springs kept the hot anions from pairing. So fast a quench leaves more disorder than a real glass has, and the composition may really crystallise or unmix.", "cell": "Number 4 of 6. One cell's values scatter about the glass's.", "atoms_in_the_cell": {"Hf": 21, "O": 63, "Y": 14}, "structure": {"method": "A learned potential's quench, last relaxed in r²SCAN+rVV10 by our DFT code.", "cubic_cell_side_angstrom": 11.01, "positions_angstrom": {"Hf": [[6.76, 10.96, 4.75], [10.52, 8.0, 2.6], [0.09, 9.77, 8.54], [2.9, 5.44, 6.07], [3.98, 6.66, 0.28], [0.47, 6.37, 10.39], [1.31, 2.88, 0.81], [1.35, 1.76, 8.78], [6.87, 7.2, 2.48], [2.04, 8.85, 4.5], [4.94, 2.91, 5.51], [4.61, 4.22, 2.46], [8.61, 6.75, 8.41], [6.11, 8.51, 9.05], [3.35, 0.97, 2.72], [6.89, 4.69, 10.98], [9.61, 4.58, 1.82], [6.71, 0.38, 7.97], [10.83, 4.94, 6.9], [4.81, 9.52, 1.88], [2.56, 7.64, 8.34]], "O": [[6.81, 6.4, 4.29], [10.44, 5.95, 3.1], [10.81, 2.9, 2.23], [0.07, 2.16, 10.43], [10.07, 10.32, 10.15], [4.01, 8.81, 9.03], [3.44, 8.49, 0.76], [5.32, 3.99, 9.84], [5.76, 1.14, 6.07], [3.79, 3.87, 6.9], [3.71, 9.48, 5.49], [1.71, 9.1, 7.24], [6.37, 8.73, 0.99], [3.35, 1.85, 4.51], [3.1, 5.43, 1.64], [8.47, 3.78, 3.19], [4.96, 0.97, 8.72], [2.46, 1.29, 7.17], [5.82, 3.12, 1.12], [8.11, 10.72, 6.4], [8.53, 8.35, 2.61], [3.24, 2.84, 1.81], [4.11, 6.69, 7.15], [10.9, 8.79, 4.58], [2.53, 2.71, 10.14], [5.86, 3.15, 3.74], [0.07, 1.06, 4.84], [9.57, 3.62, 6.04], [10.75, 0.65, 7.9], [0.51, 4.82, 0.7], [8.54, 0.58, 1.18], [5.05, 8.04, 3.18], [10.38, 7.39, 0.61], [10.8, 9.84, 1.78], [2.73, 7.02, 4.81], [1.52, 7.78, 2.73], [3.73, 4.61, 4.29], [1.8, 10.87, 9.49], [4.03, 0.22, 0.88], [7.64, 5.13, 9.14], [0.67, 3.27, 7.59], [8.41, 3.37, 0.42], [8.1, 1.75, 8.29], [1.13, 4.64, 5.25], [5.77, 9.62, 7.32], [10.36, 5.71, 8.89], [1.49, 0.98, 1.72], [2.52, 6.24, 9.99], [5.44, 6.7, 9.92], [7.07, 10.31, 9.63], [5.58, 5.75, 1.44], [2.79, 10.06, 2.99], [8.28, 0.96, 4.02], [7.03, 9.04, 4.75], [6.39, 4.05, 6.34], [1.48, 6.16, 7.34], [9.71, 8.54, 7.75], [9.24, 6.27, 6.36], [5.46, 0.18, 3.1], [1.05, 8.27, 9.7], [7.96, 7.88, 9.85], [6.82, 7.24, 7.49], [8.05, 5.87, 1.29]], "Y": [[8.99, 8.55, 5.71], [3.62, 10.53, 7.5], [10.38, 0.75, 2.79], [1.7, 9.98, 0.53], [1.66, 5.69, 3.23], [8.59, 9.36, 0.42], [9.43, 1.47, 6.36], [4.53, 2.06, 10.52], [5.59, 5.15, 8.08], [1.53, 2.38, 5.59], [7.36, 2.13, 2.28], [9.12, 1.39, 10.19], [5.3, 7.93, 5.5], [7.97, 4.74, 5.06]]}}, "density": {"method": "The volume that VASP's r²SCAN+rVV10 gave after the learned potential's quench.", "known_error": "It was 4% from the measured density (root mean square) in 45 oxide glasses and dense films.", "g_per_cm3": 7.47}, "thermal_conductivity": {"method": "Calculated by the harmonic theory of Allen and Feldman, in r²SCAN+rVV10 without spin, by our plane-wave PAW DFT code. That relaxed the cell's atoms again at its volume, to 0.003 eV/Å, and found its force constants by perturbation theory, at 500 eV and Γ. They were interpolated to 4×4×4 wavevectors, with the long-ranged forces of the Born charges. A mode's diffusivity sums its couplings to the others by the heat flux, and we gave that sum's delta function a Gaussian's standard deviation of 1.1 meV, which is four spacings of the lower half of the modes. The modes have Bose–Einstein statistics, and the structure is frozen at every temperature. Anharmonicity, the long free paths of sound waves, any electrons' heat and a film's interfaces are left out.", "known_error": "It usually reads low, and it failed its check on films. For about 55 bulk oxide glasses at room temperature, it gave a median 0.8 of the measured value, and 0.65 to 1.1 for eight in ten. About a quarter of those were measured as diffusivities, which we multiplied by our own heat capacities. For 19 oxide and nitride films the median was 0.8 too, but that range was 0.5 to 1.6, and it predicted the changes between one laboratory's films no better than assuming none. In–Zn and In–Ga–Zn oxides read 0.45 to 0.75, and no oxide of Hf or Zr could be checked. Other temperatures are nearly unchecked, and the cold values can be much lower still, as Si₃N₄'s was at 100 K.", "cautions": ["Some of these results are doubtful; see the notes after them."], "at_300_k_w_per_m_k": 0.829, "along_x_y_and_z_at_300_k_w_per_m_k": [0.852, 0.859, 0.776], "by_temperature_w_per_m_k": {"100 K": 0.443, "150 K": 0.592, "200 K": 0.7, "250 K": 0.776, "300 K": 0.829, "400 K": 0.895, "500 K": 0.93, "600 K": 0.952}, "notes_on_the_results": {"cautions": ["In this cell, some interpolated modes away from Γ are imaginary, and are left out."]}}, "dielectric_response": {"method": "Perturbation theory in r²SCAN+rVV10 by our DFT code, on a shifted 2×2×2 mesh, with the ions' part from the harmonic modes at Γ. One soft mode can dominate that part in a cell.", "known_error": "These weren't themselves checked against measurements. In 356 oxide cells both constants were a median 2% above those of a method in VASP, whose static constant erred by about 25% against measured oxides. That one was 1.6 to 1.8 times too high for five of nine films with much La or Zr, and only 0.4 to 0.6 of the four highest measured constants, those of Nb₂O₅, SrTa₂O₆, LaLuO₃ and a bismuth borate.", "electronic_dielectric_constant": 4.02, "static_dielectric_constant": 18.6, "mean_born_charges_e": {"Hf": 4.8, "O": -2.45, "Y": 3.83}}, "notes_on_the_results": {"remarks": ["3 of the 6 melts showed Bragg peaks at first, and ended amorphous only when cooled again, faster."]}, "run_times": ["r²SCAN+rVV10 relaxation, perturbation theory with a field and Allen–Feldman sums in our DFT code (98 atoms): 823 s on 16 vCPUs (AMD EPYC)."]}